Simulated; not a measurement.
{"formula": "Sr2(CN2)Cl2", "space_group": "C2/m", "property": "point defect", "of": {"defect": "N vacancy"}, "method": {"name": "DD-RSH-CAM supercell at one k-point, with the atoms held where r²SCAN left them after a search in PBEsol, and corrected for its size", "program": "VASP 6.6.1, with our DFT code for the band gap and the permittivities, and pydefect 0.10.1 for the correction", "known_error": "Seven anion vacancies' levels were 0.2 eV from measured ones on average."}, "notes": ["Charges from +3 to −3 were calculated, in a supercell of 56 atoms whose images lie 11.2 Å apart. There, at one mean-value k-point, away from Γ, VASP relaxed 13 defect structures with PBEsol, and then, with r²SCAN, the best at each charge that the defect held. A relaxation stops, often at its first step in the second functional, once it is predicted to gain under 4 meV more in the first or 8 meV in the second, and that gain is counted. One that runs out of steps may have up to 50 meV left. The size correction (after Kumagai and Oba) uses a static permittivity of 6.3 to 7.9 by axis.", "Each charge's spin was chosen at a k-point that splits degenerate levels, and in PBEsol unless another came close there, so a higher one may be the true one.", "The remaining notes are on the crystal's structure and ground state.", "The gap in r²SCAN is typically 20 to 30% too narrow, by our tests."], "caution": "Some of these results are doubtful; see the notes after them.", "values": {"host_band_gap_eV": 7.12, "stable_charges": [1, 0, -1, -2, -3], "transition_levels": [{"charges": "+1/0", "above_valence_band_eV": 5.38, "below_conduction_band_eV": 1.74}, {"charges": "0/-1", "above_valence_band_eV": 6.07, "below_conduction_band_eV": 1.05}, {"charges": "-1/-2", "above_valence_band_eV": 6.7, "below_conduction_band_eV": 0.43}, {"charges": "-2/-3", "above_valence_band_eV": 6.94, "below_conduction_band_eV": 0.18}]}, "structure": {"cell": {"a": 9.655, "b": 4.267, "c": 7.275, "beta": 97.98}, "sites": [["Sr", "4i", 0.3179, 0, 0.2284], ["C", "2a", 0, 0, 0], ["N", "4i", 0.1151, 0, 0.946], ["Cl", "4i", 0.37, 0, 0.6488]], "relaxed_in": "r²SCAN", "starting_structure": "a measured one from the Crystallography Open Database"}, "ground_state": {"method": "r²SCAN", "program": "our DFT code", "energy_above_hull_meV_per_atom": 0, "magnetic_order": "none"}, "notes_on_the_results": {"notes": ["VASP then ran DD-RSH-CAM on five of the defect's structures and on the perfect cell, with the atoms held. Those are the states that were stable in r²SCAN or might become so, and the hybrid hasn't tested any other charge. The valence-band top is the perfect cell's highest level, moved by r²SCAN's step from its k-point to the true top, and the gap of 7.1 eV is DD-RSH-CAM's by our DFT code. DD-RSH-CAM's share of exact exchange falls from 100% at short range to 34% at long range, which is the inverse of the crystal's electronic permittivity, and is half way between at 0.4 Å.", "As the Fermi level rises through the gap, the defect's charge goes from +1 to 0, then −1, then −2, then −3. (+1/0) lies 5.38 eV above the valence-band top and 1.74 eV below the conduction-band bottom. (0/−1) lies 6.07 eV above the valence-band top and 1.05 eV below the conduction-band bottom. (−1/−2) lies 6.70 eV above the valence-band top and 0.43 eV below the conduction-band bottom. (−2/−3) lies 6.94 eV above the valence-band top and 0.18 eV below the conduction-band bottom.", "Counting from the valence-band top, the study from r²SCAN's energies, in HSE06's gap of 5.5 eV, has (+1/0) at 4.09 eV; (0/−1) at 4.74 eV; (−1/−2) at 5.36 eV. That puts (+1/0) 1.37 eV, (0/−1) 0.72 eV and (−1/−2) 0.10 eV below HSE06's conduction-band bottom.", "At a charge of +1, its nearest C (at first 1.23 Å away) moves about 0.3 Å inwards. At a charge of 0, with one unpaired electron and 64% of the atoms' spin on one N and one C, its nearest C (at first 1.23 Å away) moves about 0.05 Å inwards. At a charge of −1, with two unpaired electrons and 67% of the atoms' spin on one N and one C, its nearest C (at first 1.23 Å away) moves about 0.25 Å inwards. At a charge of −2, with one unpaired electron and 70% of the atoms' spin on one C and one N, its nearest C (at first 1.23 Å away) moves about 0.25 Å inwards. At a charge of −3, its nearest C (at first 1.23 Å away) moves about 0.25 Å inwards.", "At a charge of +1, DD-RSH-CAM leaves a force of 1.6 eV/Å, net of any in the perfect cell, on an atom, so that state might gain up to some tenths of an eV by relaxing.", "That near the conduction-band bottom, and at so high a charge, (−2/−3) may not lie in the gap at all, given the error of the correction for the cell's size.", "In the study in r²SCAN, the last electron at a charge of −1, −2 and −3 is bound hardly more deeply, if at all, than one that traps itself in the perfect crystal, which gains 0.72 eV with its self-interaction avoided. So it may belong or pass to the host, and those charges may not be stable."]}, "run_times": {"this_property": ["Our DFT code, r²SCAN DFPT permittivity and Born charges with their ground state (7 atoms, 72 k-points, further k-points of its own for the field's response): 8 s on 16 vCPUs (AMD EPYC).", "Our DFT code, RPA@r²SCAN dielectric matrix at one q-point with its ground state (7 atoms, 4 k-points, 1,332 empty bands, 150 eV screening cutoff): 9 s on 16 vCPUs (AMD EPYC).", "Our DFT code, DD-RSH-CAM single point (7 atoms, 36 k-points): 11 s on 16 vCPUs (AMD EPYC).", "Our DFT code, DD-RSH-CAM's screened stand-in single point with band energies (7 atoms, 36 k-points, bands at 3 k-points): 27 s on 16 vCPUs (Intel Xeon).", "Our DFT code, r²SCAN single point (7 atoms, 72 k-points): 5 s on 4 vCPUs (AMD EPYC).", "Our DFT code, HSE06 single point with band energies (7 atoms, 36 k-points, bands at 3 k-points): 30 s on 16 vCPUs (Intel Xeon).", "Our DFT code, r²SCAN single point with band energies (7 atoms, 162 k-points, bands at 4 k-points): 5 s on 4 vCPUs (AMD EPYC).", "Our DFT code, r²SCAN DFPT Γ-point phonons, permittivity and Born charges with their ground state (7 atoms, 72 k-points, further k-points of its own for the field's response): 8 s on 16 vCPUs (AMD EPYC).", "pydefect, finite-size charge corrections, 18 runs: 1 to 3 s each on 4 vCPUs (AMD EPYC), summing to 39 s.", "Its runs, timed or not, include those on the perfect crystal, and the semilocal search for the defect's structures."]}}